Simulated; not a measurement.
{"formula": "AgFe(SO4)2", "space_group": "C2/m", "property": "refractive index and optical absorption", "method": {"name": "r²SCAN+U by independent particles, moved to HSE06's gap, without excitons, local fields, phonons or spin–orbit coupling", "program": "dft", "known_error": "We have no test on magnets, and in our tests on 54 other crystals with direct gaps over 1.2 eV, it missed the refractive index measured below the gap by 3% on average."}, "notes": ["In a magnet one shift for all transitions is crude, and those within an ion's own shell, which colour many such crystals, are missing.", "The onsets share the error of HSE06's gap. In our tests on 44 magnetic insulators of 3d metals, HSE06 missed the measured gap, mostly an edge of absorption, by 0.7 eV on average, and was usually too wide.", "The remaining notes are on the crystal's structure and ground state.", "In our tests on oxides, the gap in r²SCAN with a U missed measured ones by 0.5 eV on average, and was about as often too wide as too narrow.", "r²SCAN+U can choose the wrong magnetic order, or give one to a crystal that really has none."], "values": {"refractive_index_at_long_wavelengths": 1.8, "electronic_permittivity": 3.24, "refractive_index_at_589_nm": 1.88, "refractive_index_at_589_nm_by_polarisation": {"at 7° from b": 1.85, "at 11° from a": 1.87, "at 8° from c": 1.93}, "birefringence_at_long_wavelengths": 0.041, "birefringence_at_589_nm": 0.088, "abbe_number": null, "onset_of_direct_absorption_at_1_per_μm_eV": 2.59, "onset_above_band_gap_eV": 0.0, "onset_of_direct_absorption_at_10_per_μm_eV": 2.7, "direct_absorption_at_589_nm_per_μm": 0, "efficiency_of_an_ideal_solar_cell_0.5_μm_thick_by_direct_absorption_percent": 10.0}, "structure": {"cell": {"a": 8.086, "b": 5.21, "c": 7.273, "beta": 90.46}, "sites": [["Ag", "2a", 0, 0, 0], ["Fe", "2c", 0, 0, 0.5], ["S", "4i", 0.3564, 0, 0.7182], ["O", "4i", 0.2369, 0, 0.563], ["O", "4i", 0.2809, 0, 0.8975], ["O", "8j", 0.0358, 0.2681, 0.302]], "relaxed_in": "r²SCAN+U (U = 2.5 eV on Fe)", "starting_structure": "a calculated one from the Materials Project"}, "ground_state": {"method": "r²SCAN+U", "program": "dft", "energy_above_hull_meV_per_atom": 1, "magnetic_order": "antiferromagnetic"}, "notes_on_the_results": {"notes": ["Every transition is moved up by 1.20 eV, which makes the least direct gap 2.59 eV, as in HSE06. That is also its band gap.", "The transition across r²SCAN+U's least direct gap is weak: its Kane energy 2|p|²/m is 0.02 eV, as a mean over polarisations. No transition at that point up to 3.0 eV higher has a mean Kane energy of 1 eV.", "Some polarisation reaches 1 per μm at 2.59 eV, and at 2.68 eV all of them do, a spread of 0.10 eV. The first polarisation lies at 11° from c and the last nearly perpendicular to the ac plane, 90° apart.", "Up to 10 eV, the mean ε₂, smoothed, has 5 peaks, of which the lowest in energy and the most prominent are 0.84 at 2.7 eV, 1.4 at 3.6 eV, 2.1 at 4.3 eV and 1.2 at 7.0 eV.", "The mean index rises by 0.1807 from 656 to 486 nm, for an Abbe number of 4.9, which doesn't count, since the crystal absorbs at or near those wavelengths.", "Sunlight (AM1.5G) offers 5.2 mA/cm² above the band gap of 2.59 eV, of which a film 500 nm thick on a mirror, with no reflection at its front, absorbs 4.8. With only the radiative loss of a perfect absorber with that gap, a film's efficiency would be 10.0%."]}, "run_times": {"this_property": ["HSE06 single point with band energies (24 atoms, 30 k-points, bands at 6 k-points, spin-polarised): 58 s on 16 vCPUs (AMD EPYC).", "r²SCAN+U single point with independent-particle optics, 2 runs (24 atoms, 144 k-points, spin-polarised): 54 s (1 k-point for the optics, 41 empty bands) and 37 min (78 empty bands) on 16 vCPUs (AMD EPYC).", "Together these used 10 vCPU-hours."]}}